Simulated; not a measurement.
{"material": "amorphous Si₀.₈Zr₀.₂O₁.₄₅N₀.₃₆ on 4H-SiC", "family": "amorphous insulators on GaN and silicon carbide", "design": {"channel": "4H-SiC", "host": "Si", "guest": "Zr", "share": 0.2, "nitrogen": 0.2}, "what": "one cell of amorphous Si₀.₈Zr₀.₂O₁.₄₅N₀.₃₆", "formula": "Zr8N14O59Si32", "method": "Quenched from the melt with the learned potential PET-MAD, which also gave the vibrations, and relaxed with its cell in r²SCAN (our DFT code). The gap with vibrations is from one snapshot, so its difference from the gap at rest is noisy. A gap is at Γ. It passes over one filled level for every 20 anions, and up to as many empty ones that are spread over fewer than ten atoms. The optical permittivity is from r²SCAN in VASP.", "check_against_measurements": {"summary": "Barriers for holes were compared with 18 photoemission values from three groups, mostly of simple oxides on GaN. A change of insulator within one group's values was 0.63 eV off, against 1.03 eV for predicting no change, but among the metal oxides alone it was hardly better than predicting no change. Barriers for electrons failed the same check (1.6 eV off, no better than no change), and oxynitrides, the interface's own dipole and the other properties are unchecked.", "properties": {"barrier for holes": {"bar": "missed, with an error in a change of 0.63 eV, where 0.5 was allowed and predicting no change gives 1.03", "least_change_taken_as_resolved": "0.65 eV"}}, "failed": {"barrier for electrons": "an error in a change of 1.63 eV, against a bar of 0.50 and 1.60 for predicting no change"}}, "known_limit": "Against 12 measured cases on GaN and SiC, ten of this method's conduction edges were within about 0.8 eV, as often high as low. MgO's was about 3 eV too low, and that of an oxide of Al and Ti 1.5 eV too high. So a change in the barrier for electrons between insulators was no better than predicting none.", "caveats": ["By our own rule, a cell is partly crystallised if its cations' strongest Bragg peak is over half a perfect crystal's. Glassy ones have 0.15 to 0.4 of it, and some lie between.", "The hybrid's gaps of these glasses can miss those of real films by about 2 eV either way. Silica's is 9.9 eV against a measured 8.9 (Afanas'ev and Stesmans, 2000), and MgO's barriers on GaN are 2.3 eV for holes and 0.1 for electrons, against a measured 1.2 and 2.8 (Supardan and colleagues, 2019)."], "quench_ps": 13.8, "partly_crystallised": false, "density_g_cm3": 2.636, "optical_permittivity_zz": 2.72, "gap_ev": {"r2scan": 3.649, "hse06": 4.646, "dielectric_dependent_pbe0": 6.489, "dielectric_dependent_pbe0_with_vibrations": 6.273}, "cations": {"Si": {"anions_around": 3.969, "median_bond_angstrom": 1.636}, "Zr": {"anions_around": 5.625, "median_bond_angstrom": 2.115}}, "largest_force_left_ev_angstrom": 0.054, "structure_from_learned_potential": {"lattice_angstrom": [[12.015, 0.0, 0.0], [0.0, 12.015, 0.0], [0.0, 0.0, 12.015]], "sites_fractional": [["O", 0.4666, 0.9065, 0.3924], ["O", 0.9219, 0.9049, 0.7428], ["O", 0.711, 0.4244, 0.9379], ["Si", 0.9121, 0.4729, 0.7377], ["Si", 0.308, 0.1485, 0.7583], ["O", 0.3849, 0.6258, 0.3884], ["N", 0.8236, 0.5727, 0.7878], ["Si", 0.3388, 0.9236, 0.1297], ["Si", 0.603, 0.4137, 0.017], ["N", 0.4041, 0.1567, 0.3703], ["Si", 0.2303, 0.2985, 0.5325], ["O", 0.3599, 0.8405, 0.029], ["O", 0.1531, 0.7248, 0.0745], ["Si", 0.816, 0.3347, 0.9305], ["Si", 0.5384, 0.1025, 0.7061], ["Si", 0.4965, 0.5805, 0.663], ["Zr", 0.1162, 0.8809, 0.4457], ["O", 0.1994, 0.1828, 0.4644], ["Si", 0.6959, 0.1125, 0.5272], ["O", 0.456, 0.453, 0.6426], ["N", 0.1266, 0.3832, 0.5494], ["O", 0.7912, 0.0256, 0.5615], ["Zr", 0.7839, 0.6886, 0.9151], ["Si", 0.1076, 0.0871, 0.9048], ["O", 0.225, 0.164, 0.2392], ["N", 0.1541, 0.1622, 0.0097], ["O", 0.2566, 0.9882, 0.375], ["Si", 0.7553, 0.08, 0.2753], ["O", 0.499, 0.7055, 0.1846], ["O", 0.0326, 0.5273, 0.6978], ["O", 0.5203, 0.5178, 0.9935], ["N", 0.8467, 0.9751, 0.273], ["O", 0.9983, 0.5656, 0.4934], ["O", 0.2079, 0.5988, 0.5521], ["O", 0.3582, 0.1986, 0.8765], ["Zr", 0.524, 0.0466, 0.3312], ["Si", 0.4446, 0.6074, 0.2691], ["N", 0.9165, 0.3655, 0.8291], ["O", 0.0962, 0.9396, 0.59], ["O", 0.3309, 0.3538, 0.4487], ["N", 0.8716, 0.3266, 0.0534], ["O", 0.816, 0.1948, 0.237], ["Si", 0.1574, 0.1096, 0.133], ["O", 0.898, 0.2997, 0.4555], ["O", 0.0191, 0.0255, 0.4123], ["O", 0.5174, 0.2533, 0.7443], ["N", 0.7858, 0.2088, 0.8645], ["O", 0.6852, 0.6751, 0.0486], ["Zr", 0.311, 0.6856, 0.0747], ["Si", 0.4427, 0.2858, 0.4127], ["O", 0.7061, 0.7447, 0.7824], ["O", 0.9162, 0.7466, 0.1426], ["Zr", 0.0419, 0.8387, 0.0768], ["O", 0.5979, 0.8678, 0.0744], ["O", 0.8096, 0.9903, 0.9058], ["O", 0.3283, 0.8378, 0.2385], ["O", 0.5719, 0.0819, 0.5777], ["Si", 0.8865, 0.2904, 0.1765], ["Si", 0.3392, 0.8732, 0.3705], ["O", 0.5106, 0.2835, 0.5297], ["Si", 0.6218, 0.7522, 0.1404], ["N", 0.046, 0.9576, 0.9414], ["O", 0.6285, 0.5949, 0.6372], ["Si", 0.5792, 0.0009, 0.0816], ["N", 0.2696, 0.7921, 0.4586], ["O", 0.8208, 0.6789, 0.5905], ["O", 0.4841, 0.6047, 0.7947], ["O", 0.4148, 0.6617, 0.5942], ["O", 0.0313, 0.091, 0.1915], ["O", 0.1982, 0.0834, 0.7951], ["O", 0.0422, 0.8824, 0.2555], ["Si", 0.849, 0.2909, 0.5784], ["Si", 0.6165, 0.4223, 0.2775], ["Si", 0.9241, 0.9237, 0.8764], ["Si", 0.2655, 0.1276, 0.362], ["N", 0.9533, 0.8056, 0.4665], ["O", 0.4494, 0.0066, 0.1511], ["Si", 0.316, 0.6649, 0.5002], ["Zr", 0.9305, 0.9439, 0.5879], ["O", 0.9563, 0.3722, 0.2554], ["Si", 0.9117, 0.2254, 0.7945], ["O", 0.0029, 0.141, 0.8368], ["Si", 0.4412, 0.3204, 0.6387], ["O", 0.6975, 0.7774, 0.2483], ["O", 0.9188, 0.2097, 0.6597], ["O", 0.528, 0.3293, 0.3189], ["Si", 0.4537, 0.2885, 0.8743], ["Zr", 0.8577, 0.7925, 0.2834], ["O", 0.7258, 0.2365, 0.5724], ["Si", 0.9097, 0.6743, 0.4896], ["O", 0.645, 0.0629, 0.7717], ["N", 0.6746, 0.1022, 0.3893], ["O", 0.8524, 0.6327, 0.3725], ["O", 0.4116, 0.0631, 0.7224], ["O", 0.6433, 0.0441, 0.199], ["O", 0.3997, 0.4089, 0.8495], ["O", 0.851, 0.421, 0.6213], ["Si", 0.7416, 0.6447, 0.6951], ["O", 0.3235, 0.5974, 0.9397], ["O", 0.3462, 0.5673, 0.1878], ["O", 0.9089, 0.7979, 0.936], ["Si", 0.9833, 0.0058, 0.2843], ["Si", 0.7133, 0.0869, 0.8908], ["Si", 0.4299, 0.5335, 0.8937], ["O", 0.6346, 0.4024, 0.1456], ["O", 0.5553, 0.5387, 0.2986], ["O", 0.7351, 0.423, 0.3383], ["Zr", 0.8909, 0.4457, 0.3848], ["O", 0.2163, 0.9803, 0.1265], ["N", 0.3125, 0.2562, 0.6532], ["N", 0.6128, 0.0831, 0.9835], ["O", 0.5364, 0.3019, 0.9765], ["Si", 0.1023, 0.5123, 0.5789]]}, "structure_after_r2scan": {"lattice_angstrom": [[11.721, -0.161, 0.083], [-0.161, 12.026, 0.061], [0.083, 0.061, 12.376]], "sites_fractional": [["O", 0.4689, 0.905, 0.3912], ["O", 0.9202, 0.8739, 0.7608], ["O", 0.7219, 0.44, 0.9461], ["Si", 0.913, 0.4763, 0.748], ["Si", 0.3032, 0.1515, 0.749], ["O", 0.3728, 0.6325, 0.38], ["N", 0.83, 0.582, 0.7901], ["Si", 0.3478, 0.9148, 0.1356], ["Si", 0.598, 0.4234, 0.004], ["N", 0.4028, 0.1574, 0.3652], ["Si", 0.2286, 0.2976, 0.526], ["O", 0.3741, 0.833, 0.0387], ["O", 0.1522, 0.73, 0.0711], ["Si", 0.8192, 0.3406, 0.9405], ["Si", 0.5373, 0.106, 0.7059], ["Si", 0.4952, 0.5838, 0.6526], ["Zr", 0.1072, 0.8952, 0.4483], ["O", 0.1974, 0.1845, 0.4564], ["Si", 0.7042, 0.1002, 0.5338], ["O", 0.4626, 0.4537, 0.631], ["N", 0.1236, 0.3809, 0.5438], ["O", 0.793, 0.0074, 0.5718], ["Zr", 0.7783, 0.6845, 0.9227], ["Si", 0.1106, 0.0882, 0.9049], ["O", 0.2167, 0.1545, 0.2352], ["N", 0.1721, 0.1556, 0.0052], ["O", 0.2595, 0.9877, 0.3732], ["Si", 0.7666, 0.0753, 0.2865], ["O", 0.4967, 0.7052, 0.1863], ["O", 0.0358, 0.5238, 0.6959], ["O", 0.5211, 0.5273, 0.9681], ["N", 0.8513, 0.966, 0.2772], ["O", 0.9894, 0.5597, 0.4993], ["O", 0.2053, 0.5976, 0.5499], ["O", 0.3563, 0.2036, 0.8612], ["Zr", 0.5267, 0.0481, 0.3352], ["Si", 0.4367, 0.607, 0.2669], ["N", 0.9254, 0.3761, 0.8444], ["O", 0.0591, 0.9467, 0.5875], ["O", 0.3354, 0.3552, 0.4463], ["N", 0.8594, 0.3215, 0.0646], ["O", 0.8384, 0.1885, 0.2515], ["Si", 0.1666, 0.0987, 0.1232], ["O", 0.8879, 0.3235, 0.4694], ["O", 0.0443, 0.0393, 0.3833], ["O", 0.5187, 0.2591, 0.7315], ["N", 0.7854, 0.2192, 0.8699], ["O", 0.6821, 0.673, 0.057], ["Zr", 0.3089, 0.6792, 0.0701], ["Si", 0.4458, 0.2847, 0.4085], ["O", 0.7012, 0.7428, 0.7934], ["O", 0.9202, 0.7404, 0.1504], ["Zr", 0.0425, 0.8453, 0.081], ["O", 0.6157, 0.8723, 0.0899], ["O", 0.8098, 0.9975, 0.8948], ["O", 0.3269, 0.8348, 0.2438], ["O", 0.5757, 0.0744, 0.5848], ["Si", 0.8861, 0.2952, 0.1845], ["Si", 0.3369, 0.8718, 0.3706], ["O", 0.5161, 0.281, 0.5218], ["Si", 0.6253, 0.7516, 0.1482], ["N", 0.0463, 0.9576, 0.9395], ["O", 0.6335, 0.6021, 0.6395], ["Si", 0.5914, 0.0039, 0.0946], ["N", 0.2614, 0.7966, 0.4617], ["O", 0.8283, 0.7018, 0.6024], ["O", 0.4663, 0.6124, 0.7771], ["O", 0.4197, 0.6623, 0.5773], ["O", 0.0331, 0.0568, 0.1602], ["O", 0.1913, 0.0846, 0.7892], ["O", 0.0462, 0.8705, 0.2608], ["Si", 0.8498, 0.2984, 0.593], ["Si", 0.6103, 0.425, 0.2611], ["Si", 0.9203, 0.9205, 0.883], ["Si", 0.26, 0.1261, 0.356], ["N", 0.9554, 0.7964, 0.4595], ["O", 0.4577, 0.0021, 0.1607], ["Si", 0.3115, 0.6689, 0.4944], ["Zr", 0.9029, 0.8931, 0.6075], ["O", 0.966, 0.3755, 0.256], ["Si", 0.9173, 0.2371, 0.8042], ["O", 0.004, 0.1532, 0.8527], ["Si", 0.444, 0.321, 0.6261], ["O", 0.6987, 0.7656, 0.2561], ["O", 0.9291, 0.228, 0.673], ["O", 0.5349, 0.3247, 0.3153], ["Si", 0.4525, 0.297, 0.8565], ["Zr", 0.8627, 0.7856, 0.2874], ["O", 0.7348, 0.222, 0.5821], ["Si", 0.906, 0.669, 0.4928], ["O", 0.6351, 0.0731, 0.7842], ["N", 0.6847, 0.0932, 0.3988], ["O", 0.8376, 0.6247, 0.3865], ["O", 0.4062, 0.0655, 0.7167], ["O", 0.6527, 0.0529, 0.2086], ["O", 0.3938, 0.4142, 0.8352], ["O", 0.8372, 0.4212, 0.6462], ["Si", 0.7441, 0.6508, 0.7047], ["O", 0.3158, 0.5965, 0.9353], ["O", 0.3391, 0.5644, 0.1853], ["O", 0.8946, 0.8036, 0.9565], ["Si", 0.9925, 0.9971, 0.2726], ["Si", 0.7126, 0.0943, 0.8958], ["Si", 0.4212, 0.539, 0.8785], ["O", 0.604, 0.4113, 0.132], ["O", 0.5462, 0.5351, 0.2977], ["O", 0.7406, 0.4226, 0.3011], ["Zr", 0.8887, 0.4505, 0.3753], ["O", 0.2251, 0.9713, 0.1218], ["N", 0.3109, 0.2561, 0.643], ["N", 0.6203, 0.086, 0.9962], ["O", 0.5401, 0.3107, 0.9525], ["Si", 0.0997, 0.5076, 0.5776]]}, "run_times": ["r²SCAN and HSE06 on the channel's crystal in our DFT code (8 atoms): 8 s on 16 vCPUs (Intel Xeon).", "melt, quench and vibrations of the glass with PET-MAD, 6 runs (113 atoms): 1,919 to 2,531 s each on 4 vCPUs (AMD EPYC).", "r²SCAN relaxation of the glass in our DFT code, 6 runs (113 atoms): 293 to 877 s each on 16 vCPUs (Intel Xeon).", "levels of the glass in our DFT code, once with HSE06 and twice with dielectric-dependent PBE0, 6 runs (113 atoms): 265 to 465 s each on 16 vCPUs (Intel Xeon).", "melt and quench of the insulator on the channel with PET-MAD, 10 runs (289 atoms): 827 to 1,871 s each on 16 vCPUs (AMD EPYC, Intel Xeon).", "r²SCAN relaxation of the stack in our DFT code, 10 runs (385 atoms): 157 to 227 s each on 16 vCPUs (AMD EPYC, Intel Xeon)."]}